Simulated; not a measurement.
{"series": "HfO2 with n Ce on cation sites, in a cell of 32 formula units, as a (001) film at 0% strain", "what_changes": "the number n", "about": "These values are gathered from the members' own records, and the series may have further members that aren't given here. A pair of members is compared in the methods that have both. The methods disagree on it if two put it in opposite orders, each by more than any stated margin, and it's otherwise too close to tell if one is within that margin. Signs are counted likewise. A percentage is null where the mean size is within the margin. Agreement between methods doesn't show that they're right.", "quantities": [{"quantity": "the monoclinic (P2₁/c) phase's energy over that of the polar phase in the film's named orientation, in meV per formula unit", "methods_and_checks": ["DFT, from structures that the learned potential PET-MAD proposed. Each semilocal functional has its own relaxations, and any other method is a single point on those of r²SCAN+rVV10. A film is a bulk cell, strained from its own composition's stress-free polar phase. This phase takes its lowest orientation on that plane in r²SCAN+rVV10, while the polar one that it's set against isn't turned. The other methods mostly keep that orientation, which needn't be their lowest. The nearest checks against measurements follow, for r²SCAN+rVV10. The tetragonal phase's energy over the monoclinic's at 0 K, against the heats of that change in hot HfO2 and ZrO2: 28% too high on 2 values (mark 30%); the change is 98% off. This missed our marks. Whether the dopants with which one lab found a high remanent polarisation (Y, La, Sr, Ba, Nd, Sm and Er) favour polar over monoclinic HfO2, at 6.25%, more than those with a low one (Al, Ga, In, Mg, Co and Ni): 42 of 42 pairs go the right way. This met our marks. The order within either group wasn't tested. Which way HfO2's phases move with more Y, Sr, Ba, Mg or Ce, against experiment: 5 of 6 go the right way. This met our marks. The wrong one is Mg's."], "members": [{"member": "n = 0 (Hf32O64)", "r²SCAN+rVV10": -38.9, "r²SCAN": -53.4, "PBEsol": -54.6, "LDA": -44.7, "HSE06": -58.1, "RPA@r²SCAN": -38.0}, {"member": "n = 2 (Hf30Ce2O64)", "r²SCAN+rVV10": -22.3, "r²SCAN": -37.1, "PBEsol": -38.9, "LDA": -27.6, "HSE06": -43.9}, {"member": "n = 4 (Hf28Ce4O64)", "r²SCAN+rVV10": -6.8, "r²SCAN": -21.7, "PBEsol": -24.1, "LDA": -11.4, "HSE06": -30.4}], "agreement": {"margin": 2.0, "all methods": {"on_each_member's_sign": {"agree": 3, "disagree": 0}, "on_each_pair's_order": {"agree": 3, "disagree": 0}}, "r²SCAN against r²SCAN+rVV10": {"on_each_member's_sign": {"agree": 3, "disagree": 0}, "on_each_pair's_order": {"agree": 3, "disagree": 0}, "mean_difference": -14.7, "mean_absolute_difference_as_percent_of_the_mean_size": 65.0, "mean_absolute_difference_in_changes_between_members_as_percent_of_their_mean_size": 1.2}, "PBEsol against r²SCAN+rVV10": {"on_each_member's_sign": {"agree": 3, "disagree": 0}, "on_each_pair's_order": {"agree": 3, "disagree": 0}, "mean_difference": -16.5, "mean_absolute_difference_as_percent_of_the_mean_size": 72.9, "mean_absolute_difference_in_changes_between_members_as_percent_of_their_mean_size": 5.0}, "LDA against r²SCAN+rVV10": {"on_each_member's_sign": {"agree": 3, "disagree": 0}, "on_each_pair's_order": {"agree": 3, "disagree": 0}, "mean_difference": -5.23, "mean_absolute_difference_as_percent_of_the_mean_size": 23.1, "mean_absolute_difference_in_changes_between_members_as_percent_of_their_mean_size": 3.7}, "HSE06 against r²SCAN+rVV10": {"on_each_member's_sign": {"agree": 3, "disagree": 0}, "on_each_pair's_order": {"agree": 3, "disagree": 0}, "mean_difference": -21.5, "mean_absolute_difference_as_percent_of_the_mean_size": 94.7, "mean_absolute_difference_in_changes_between_members_as_percent_of_their_mean_size": 13.7}}}, {"quantity": "the tetragonal (P4₂/nmc) phase's energy over that of the polar phase in the film's named orientation, in meV per formula unit", "methods_and_checks": ["DFT, from structures that the learned potential PET-MAD proposed. Each semilocal functional has its own relaxations, and any other method is a single point on those of r²SCAN+rVV10. A film is a bulk cell, strained from its own composition's stress-free polar phase. This phase takes its lowest orientation on that plane in r²SCAN+rVV10, while the polar one that it's set against isn't turned. The other methods mostly keep that orientation, which needn't be their lowest. The nearest checks against measurements follow, for r²SCAN+rVV10. The tetragonal phase's energy over the monoclinic's at 0 K, against the heats of that change in hot HfO2 and ZrO2: 28% too high on 2 values (mark 30%); the change is 98% off. This missed our marks. Whether the dopants with which one lab found a high remanent polarisation (Y, La, Sr, Ba, Nd, Sm and Er) favour polar over monoclinic HfO2, at 6.25%, more than those with a low one (Al, Ga, In, Mg, Co and Ni): 42 of 42 pairs go the right way. This met our marks. The order within either group wasn't tested. Which way HfO2's phases move with more Y, Sr, Ba, Mg or Ce, against experiment: 5 of 6 go the right way. This met our marks. The wrong one is Mg's."], "members": [{"member": "n = 0 (Hf32O64)", "r²SCAN+rVV10": 85.8, "r²SCAN": 85.9, "PBEsol": 80.2, "LDA": 76.8, "HSE06": 81.2, "RPA@r²SCAN": 83.0}, {"member": "n = 2 (Hf30Ce2O64)", "note": "Its own record lists a doubt. Of the Hf and Zr that could have eight bonds in the tetragonal cell, fewer keep them in r²SCAN (27%) than in r²SCAN+rVV10 (100%). So that cell has distorted there, and part of the difference between the functionals is one of structure.", "r²SCAN+rVV10": 71.8, "PBEsol": 65.4, "LDA": 59.9, "HSE06": 68.0}, {"member": "n = 4 (Hf28Ce4O64)", "note": "Its own record lists a doubt. The cell that is listed as tetragonal is so only on average. It has distorted with the cell's own period, and only 36% of the Hf and Zr that could have eight bonds keep them. An undistorted tetragonal phase would lie higher.", "r²SCAN+rVV10": 53.5, "r²SCAN": 52.9, "PBEsol": 47.0, "LDA": 43.4, "HSE06": 52.1}]}, {"quantity": "the best-oriented polar phase's energy over that of the polar phase in the film's named orientation, in meV per formula unit", "methods_and_checks": ["DFT, from structures that the learned potential PET-MAD proposed. Each semilocal functional has its own relaxations, and any other method is a single point on those of r²SCAN+rVV10. A film is a bulk cell, strained from its own composition's stress-free polar phase. This phase takes its lowest orientation on that plane in r²SCAN+rVV10, while the polar one that it's set against isn't turned. The other methods mostly keep that orientation, which needn't be their lowest. The nearest checks against measurements follow, for r²SCAN+rVV10. The tetragonal phase's energy over the monoclinic's at 0 K, against the heats of that change in hot HfO2 and ZrO2: 28% too high on 2 values (mark 30%); the change is 98% off. This missed our marks. Whether the dopants with which one lab found a high remanent polarisation (Y, La, Sr, Ba, Nd, Sm and Er) favour polar over monoclinic HfO2, at 6.25%, more than those with a low one (Al, Ga, In, Mg, Co and Ni): 42 of 42 pairs go the right way. This met our marks. The order within either group wasn't tested. Which way HfO2's phases move with more Y, Sr, Ba, Mg or Ce, against experiment: 5 of 6 go the right way. This met our marks. The wrong one is Mg's."], "members": [{"member": "n = 0 (Hf32O64)", "r²SCAN+rVV10": 0.0, "r²SCAN": 0.0, "PBEsol": 0.0, "LDA": 0.0, "HSE06": 0.0, "RPA@r²SCAN": 0.0}, {"member": "n = 2 (Hf30Ce2O64)", "r²SCAN+rVV10": 0.0, "r²SCAN": 0.0, "PBEsol": 0.0, "LDA": 0.0, "HSE06": 0.0}, {"member": "n = 4 (Hf28Ce4O64)", "r²SCAN+rVV10": 0.0, "r²SCAN": 0.0, "PBEsol": 0.0, "LDA": 0.0, "HSE06": 0.0}], "agreement": {"margin": 2.0, "all methods": {"on_each_member's_sign": {"agree": 0, "disagree": 0, "too_close_to_tell": 3}, "on_each_pair's_order": {"agree": 0, "disagree": 0, "too_close_to_tell": 3}}, "r²SCAN against r²SCAN+rVV10": {"on_each_member's_sign": {"agree": 0, "disagree": 0, "too_close_to_tell": 3}, "on_each_pair's_order": {"agree": 0, "disagree": 0, "too_close_to_tell": 3}, "mean_difference": 0.0, "mean_absolute_difference_as_percent_of_the_mean_size": null, "mean_absolute_difference_in_changes_between_members_as_percent_of_their_mean_size": null}, "PBEsol against r²SCAN+rVV10": {"on_each_member's_sign": {"agree": 0, "disagree": 0, "too_close_to_tell": 3}, "on_each_pair's_order": {"agree": 0, "disagree": 0, "too_close_to_tell": 3}, "mean_difference": 0.0, "mean_absolute_difference_as_percent_of_the_mean_size": null, "mean_absolute_difference_in_changes_between_members_as_percent_of_their_mean_size": null}, "LDA against r²SCAN+rVV10": {"on_each_member's_sign": {"agree": 0, "disagree": 0, "too_close_to_tell": 3}, "on_each_pair's_order": {"agree": 0, "disagree": 0, "too_close_to_tell": 3}, "mean_difference": 0.0, "mean_absolute_difference_as_percent_of_the_mean_size": null, "mean_absolute_difference_in_changes_between_members_as_percent_of_their_mean_size": null}, "HSE06 against r²SCAN+rVV10": {"on_each_member's_sign": {"agree": 0, "disagree": 0, "too_close_to_tell": 3}, "on_each_pair's_order": {"agree": 0, "disagree": 0, "too_close_to_tell": 3}, "mean_difference": 0.0, "mean_absolute_difference_as_percent_of_the_mean_size": null, "mean_absolute_difference_in_changes_between_members_as_percent_of_their_mean_size": null}}}, {"quantity": "the polar phase's gap, in eV", "methods_and_checks": ["DFT, from structures that the learned potential PET-MAD proposed. Each semilocal functional has its own relaxations, and any other method is a single point on those of r²SCAN+rVV10. A film is a bulk cell, strained from its own composition's stress-free polar phase. The gap counts a defect's level. The nearest checks against measurements follow. The HSE06 gap, against a film of Hf0.5Zr0.5O2: 6% too high on 1 value (mark 10%). This met our marks."], "members": [{"member": "n = 0 (Hf32O64)", "r²SCAN+rVV10": 4.97, "r²SCAN": 4.98, "PBEsol": 4.38, "LDA": 4.37, "HSE06": 6.14, "G₀W₀@r²SCAN": 6.47}, {"member": "n = 2 (Hf30Ce2O64)", "r²SCAN+rVV10": 2.38, "r²SCAN": 2.34, "PBEsol": 2.09, "LDA": 2.16, "HSE06": 4.01}, {"member": "n = 4 (Hf28Ce4O64)", "r²SCAN+rVV10": 2.3, "r²SCAN": 2.26, "PBEsol": 2.02, "LDA": 2.08, "HSE06": 3.89}], "agreement": {"margin": 0.03, "all methods": {"on_each_member's_sign": {"agree": 3, "disagree": 0}, "on_each_pair's_order": {"agree": 3, "disagree": 0}}, "r²SCAN against r²SCAN+rVV10": {"on_each_member's_sign": {"agree": 3, "disagree": 0}, "on_each_pair's_order": {"agree": 3, "disagree": 0}, "mean_difference": -0.0233, "mean_absolute_difference_as_percent_of_the_mean_size": 0.9, "mean_absolute_difference_in_changes_between_members_as_percent_of_their_mean_size": 1.9}, "PBEsol against r²SCAN+rVV10": {"on_each_member's_sign": {"agree": 3, "disagree": 0}, "on_each_pair's_order": {"agree": 3, "disagree": 0}, "mean_difference": -0.387, "mean_absolute_difference_as_percent_of_the_mean_size": 12.0, "mean_absolute_difference_in_changes_between_members_as_percent_of_their_mean_size": 11.6}, "LDA against r²SCAN+rVV10": {"on_each_member's_sign": {"agree": 3, "disagree": 0}, "on_each_pair's_order": {"agree": 3, "disagree": 0}, "mean_difference": -0.347, "mean_absolute_difference_as_percent_of_the_mean_size": 10.8, "mean_absolute_difference_in_changes_between_members_as_percent_of_their_mean_size": 14.2}, "HSE06 against r²SCAN+rVV10": {"on_each_member's_sign": {"agree": 3, "disagree": 0}, "on_each_pair's_order": {"agree": 3, "disagree": 0}, "mean_difference": 1.46, "mean_absolute_difference_as_percent_of_the_mean_size": 45.5, "mean_absolute_difference_in_changes_between_members_as_percent_of_their_mean_size": 17.2}}}, {"quantity": "the barrier to uniform reversal by the tetragonal structure, in meV per formula unit", "methods_and_checks": ["DFT, from structures that the learned potential PET-MAD proposed. Each semilocal functional has its own relaxations, and any other method is a single point on those of r²SCAN+rVV10. A film is a bulk cell, strained from its own composition's stress-free polar phase. A barrier is its top over the starting state, so it leaves out the larger climb from any lower structure on the way. Barriers have no measured values. The nearest checks against measurements follow, for r²SCAN+rVV10. The steepest slope of a uniform reversal's energy against its polarisation, on the route where it's least, against the coercive fields along c of (111) HfO2 films with Ce, Y or Zr: 7.7 times as large on 5 values (mark 50%). This missed our marks. Films switch by nuclei and moving walls."], "members": [{"member": "n = 0 (Hf32O64)", "r²SCAN+rVV10": 88.6, "r²SCAN": 87.1, "PBEsol": 82.9, "LDA": 83.2, "HSE06": 83.3, "RPA@r²SCAN": 88.2}, {"member": "n = 2 (Hf30Ce2O64)", "note": "Its own record lists a doubt. In r²SCAN the band by the tetragonal structure settled on another way than in r²SCAN+rVV10, so its top (71.5 meV per formula unit) isn't counted as this route's barrier.", "r²SCAN+rVV10": 75.0, "PBEsol": 68.5, "LDA": 66.7, "HSE06": 69.9}, {"member": "n = 4 (Hf28Ce4O64)", "r²SCAN+rVV10": 62.7, "r²SCAN": 63.1, "PBEsol": 56.0, "LDA": 52.4, "HSE06": 58.7}], "agreement": {"margin": 2.0, "all methods": {"on_each_member's_sign": {"agree": 3, "disagree": 0}, "on_each_pair's_order": {"agree": 3, "disagree": 0}}, "PBEsol against r²SCAN+rVV10": {"on_each_member's_sign": {"agree": 3, "disagree": 0}, "on_each_pair's_order": {"agree": 3, "disagree": 0}, "mean_difference": -6.3, "mean_absolute_difference_as_percent_of_the_mean_size": 8.4, "mean_absolute_difference_in_changes_between_members_as_percent_of_their_mean_size": 3.9}, "LDA against r²SCAN+rVV10": {"on_each_member's_sign": {"agree": 3, "disagree": 0}, "on_each_pair's_order": {"agree": 3, "disagree": 0}, "mean_difference": -8.0, "mean_absolute_difference_as_percent_of_the_mean_size": 10.6, "mean_absolute_difference_in_changes_between_members_as_percent_of_their_mean_size": 18.9}, "HSE06 against r²SCAN+rVV10": {"on_each_member's_sign": {"agree": 3, "disagree": 0}, "on_each_pair's_order": {"agree": 3, "disagree": 0}, "mean_difference": -4.8, "mean_absolute_difference_as_percent_of_the_mean_size": 6.4, "mean_absolute_difference_in_changes_between_members_as_percent_of_their_mean_size": 5.0}, "r²SCAN against r²SCAN+rVV10": {"on_each_member's_sign": {"agree": 2, "disagree": 0}, "on_each_pair's_order": {"agree": 1, "disagree": 0}, "mean_difference": -0.55, "mean_absolute_difference_as_percent_of_the_mean_size": 1.3, "mean_absolute_difference_in_changes_between_members_as_percent_of_their_mean_size": 7.3}}}, {"quantity": "the barrier to uniform reversal across the cation planes, in meV per formula unit", "methods_and_checks": ["DFT, from structures that the learned potential PET-MAD proposed. Each semilocal functional has its own relaxations, and any other method is a single point on those of r²SCAN+rVV10. A film is a bulk cell, strained from its own composition's stress-free polar phase. A barrier is its top over the starting state, so it leaves out the larger climb from any lower structure on the way. Barriers have no measured values. The nearest checks against measurements follow, for r²SCAN+rVV10. The steepest slope of a uniform reversal's energy against its polarisation, on the route where it's least, against the coercive fields along c of (111) HfO2 films with Ce, Y or Zr: 7.7 times as large on 5 values (mark 50%). This missed our marks. Films switch by nuclei and moving walls."], "members": [{"member": "n = 0 (Hf32O64)", "r²SCAN+rVV10": 169.9, "r²SCAN": 184.3, "PBEsol": 172.6, "LDA": 168.7, "HSE06": 202.0, "RPA@r²SCAN": 181.5}, {"member": "n = 2 (Hf30Ce2O64)", "r²SCAN+rVV10": 166.6, "r²SCAN": 180.5, "PBEsol": 168.3, "LDA": 163.4, "HSE06": 196.6}, {"member": "n = 4 (Hf28Ce4O64)", "r²SCAN+rVV10": 164.0, "r²SCAN": 177.2, "PBEsol": 166.1, "LDA": 163.8, "HSE06": 193.6}], "agreement": {"margin": 2.0, "all methods": {"on_each_member's_sign": {"agree": 3, "disagree": 0}, "on_each_pair's_order": {"agree": 2, "disagree": 0, "too_close_to_tell": 1}}, "r²SCAN against r²SCAN+rVV10": {"on_each_member's_sign": {"agree": 3, "disagree": 0}, "on_each_pair's_order": {"agree": 3, "disagree": 0}, "mean_difference": 13.8, "mean_absolute_difference_as_percent_of_the_mean_size": 8.3, "mean_absolute_difference_in_changes_between_members_as_percent_of_their_mean_size": 20.3}, "PBEsol against r²SCAN+rVV10": {"on_each_member's_sign": {"agree": 3, "disagree": 0}, "on_each_pair's_order": {"agree": 3, "disagree": 0}, "mean_difference": 2.17, "mean_absolute_difference_as_percent_of_the_mean_size": 1.3, "mean_absolute_difference_in_changes_between_members_as_percent_of_their_mean_size": 16.9}, "LDA against r²SCAN+rVV10": {"on_each_member's_sign": {"agree": 3, "disagree": 0}, "on_each_pair's_order": {"agree": 2, "disagree": 0, "too_close_to_tell": 1}, "mean_difference": -1.53, "mean_absolute_difference_as_percent_of_the_mean_size": 0.9, "mean_absolute_difference_in_changes_between_members_as_percent_of_their_mean_size": 50.8}, "HSE06 against r²SCAN+rVV10": {"on_each_member's_sign": {"agree": 3, "disagree": 0}, "on_each_pair's_order": {"agree": 3, "disagree": 0}, "mean_difference": 30.6, "mean_absolute_difference_as_percent_of_the_mean_size": 18.3, "mean_absolute_difference_in_changes_between_members_as_percent_of_their_mean_size": 42.4}}}, {"quantity": "the barrier on the lowest free path found, in meV per formula unit", "methods_and_checks": ["DFT, from structures that the learned potential PET-MAD proposed. Each semilocal functional has its own relaxations, and any other method is a single point on those of r²SCAN+rVV10. A film is a bulk cell, strained from its own composition's stress-free polar phase. A barrier is its top over the starting state, so it leaves out the larger climb from any lower structure on the way. On a free path the rows of atoms needn't reverse in step, so its barrier depends on the cell's size. The main method is r²SCAN+rVV10. The other methods have only the saddle that is highest in the main one. Barriers have no measured values. The nearest checks against measurements follow, for r²SCAN+rVV10. The steepest slope of a uniform reversal's energy against its polarisation, on the route where it's least, against the coercive fields along c of (111) HfO2 films with Ce, Y or Zr: 7.7 times as large on 5 values (mark 50%). This missed our marks. Films switch by nuclei and moving walls."], "members": [{"member": "n = 0 (Hf32O64)", "r²SCAN+rVV10": 38.2, "r²SCAN": 38.5, "PBEsol": 34.8, "LDA": 37.0, "HSE06": 40.7}, {"member": "n = 2 (Hf30Ce2O64)", "r²SCAN+rVV10": 39.2, "r²SCAN": 39.2, "PBEsol": 35.4, "LDA": 37.6, "HSE06": 41.7}, {"member": "n = 4 (Hf28Ce4O64)", "r²SCAN+rVV10": 43.1, "r²SCAN": 43.4, "PBEsol": 40.5, "LDA": 43.6, "HSE06": 45.2}], "agreement": {"margin": 2.0, "all methods": {"on_each_member's_sign": {"agree": 3, "disagree": 0}, "on_each_pair's_order": {"agree": 2, "disagree": 0, "too_close_to_tell": 1}}, "r²SCAN against r²SCAN+rVV10": {"on_each_member's_sign": {"agree": 3, "disagree": 0}, "on_each_pair's_order": {"agree": 2, "disagree": 0, "too_close_to_tell": 1}, "mean_difference": 0.2, "mean_absolute_difference_as_percent_of_the_mean_size": 0.5, "mean_absolute_difference_in_changes_between_members_as_percent_of_their_mean_size": 6.1}, "PBEsol against r²SCAN+rVV10": {"on_each_member's_sign": {"agree": 3, "disagree": 0}, "on_each_pair's_order": {"agree": 2, "disagree": 0, "too_close_to_tell": 1}, "mean_difference": -3.27, "mean_absolute_difference_as_percent_of_the_mean_size": 8.1, "mean_absolute_difference_in_changes_between_members_as_percent_of_their_mean_size": 24.5}, "LDA against r²SCAN+rVV10": {"on_each_member's_sign": {"agree": 3, "disagree": 0}, "on_each_pair's_order": {"agree": 2, "disagree": 0, "too_close_to_tell": 1}, "mean_difference": -0.767, "mean_absolute_difference_as_percent_of_the_mean_size": 2.7, "mean_absolute_difference_in_changes_between_members_as_percent_of_their_mean_size": 42.9}, "HSE06 against r²SCAN+rVV10": {"on_each_member's_sign": {"agree": 3, "disagree": 0}, "on_each_pair's_order": {"agree": 2, "disagree": 0, "too_close_to_tell": 1}, "mean_difference": 2.37, "mean_absolute_difference_as_percent_of_the_mean_size": 5.9, "mean_absolute_difference_in_changes_between_members_as_percent_of_their_mean_size": 8.2}}}, {"quantity": "the polarisation that reverses by the tetragonal structure, in μC/cm²", "methods_and_checks": ["DFT, from structures that the learned potential PET-MAD proposed. Each semilocal functional has its own relaxations, and any other method is a single point on those of r²SCAN+rVV10. A film is a bulk cell, strained from its own composition's stress-free polar phase. The nearest checks against measurements follow, for r²SCAN+rVV10. The polarisation by the tetragonal route, against spontaneous ones inferred from Y-doped HfO2 films: 12% off on 3 values (mark 20%). This met our marks. That polarisation, against √3 times the remanent one of (111) HfO2 films with Ce, Y or Zr: 2.1 times as large on 5 values (mark 20%); the changes are 46% off; 2 of 2 go the right way. This missed our marks. A remanent value counts only the part of a film that is polar and switches."], "members": [{"member": "n = 0 (Hf32O64)", "r²SCAN+rVV10": 54.0, "r²SCAN": 52.1, "PBEsol": 54.4, "LDA": 56.8}, {"member": "n = 2 (Hf30Ce2O64)", "r²SCAN+rVV10": 51.6, "r²SCAN": 49.5, "PBEsol": 51.7, "LDA": 53.9}, {"member": "n = 4 (Hf28Ce4O64)", "r²SCAN+rVV10": 48.8, "r²SCAN": 46.7, "PBEsol": 48.7, "LDA": 50.6}], "agreement": {"margin": 0.3, "all methods": {"on_each_member's_sign": {"agree": 3, "disagree": 0}, "on_each_pair's_order": {"agree": 3, "disagree": 0}}, "r²SCAN against r²SCAN+rVV10": {"on_each_member's_sign": {"agree": 3, "disagree": 0}, "on_each_pair's_order": {"agree": 3, "disagree": 0}, "mean_difference": -2.03, "mean_absolute_difference_as_percent_of_the_mean_size": 4.0, "mean_absolute_difference_in_changes_between_members_as_percent_of_their_mean_size": 3.8}, "PBEsol against r²SCAN+rVV10": {"on_each_member's_sign": {"agree": 3, "disagree": 0}, "on_each_pair's_order": {"agree": 3, "disagree": 0}, "mean_difference": 0.133, "mean_absolute_difference_as_percent_of_the_mean_size": 0.4, "mean_absolute_difference_in_changes_between_members_as_percent_of_their_mean_size": 9.6}, "LDA against r²SCAN+rVV10": {"on_each_member's_sign": {"agree": 3, "disagree": 0}, "on_each_pair's_order": {"agree": 3, "disagree": 0}, "mean_difference": 2.3, "mean_absolute_difference_as_percent_of_the_mean_size": 4.5, "mean_absolute_difference_in_changes_between_members_as_percent_of_their_mean_size": 19.2}}}, {"quantity": "the polarisation that reverses across the cation planes, in μC/cm²", "methods_and_checks": ["DFT, from structures that the learned potential PET-MAD proposed. Each semilocal functional has its own relaxations, and any other method is a single point on those of r²SCAN+rVV10. A film is a bulk cell, strained from its own composition's stress-free polar phase. The nearest checks against measurements follow, for r²SCAN+rVV10. The polarisation by the tetragonal route, against spontaneous ones inferred from Y-doped HfO2 films: 12% off on 3 values (mark 20%). This met our marks. That polarisation, against √3 times the remanent one of (111) HfO2 films with Ce, Y or Zr: 2.1 times as large on 5 values (mark 20%); the changes are 46% off; 2 of 2 go the right way. This missed our marks. A remanent value counts only the part of a film that is polar and switches."], "members": [{"member": "n = 0 (Hf32O64)", "r²SCAN": 69.3, "PBEsol": 67.7, "LDA": 67.4}, {"member": "n = 2 (Hf30Ce2O64)", "r²SCAN+rVV10": 69.4, "r²SCAN": 70.8, "PBEsol": 69.4, "LDA": 69.2}, {"member": "n = 4 (Hf28Ce4O64)", "r²SCAN+rVV10": 71.4, "r²SCAN": 72.7, "PBEsol": 71.6, "LDA": 71.8}]}]}